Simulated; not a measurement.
{"material": "ScPd on AlSb(001)", "family": "metallic compounds on III–V and II–VI semiconductors", "design": {"semiconductor": "AlSb", "face": "(001)", "contact": "ScPd"}, "name": "ScPd on AlSb(001)", "semiconductor": "AlSb", "semiconductor_face": "(001)", "contact": "ScPd", "contact_structure": "relaxed from COD 1523179", "contact_space_group": "Pm-3m", "spin": "none, so any magnetic order is left out", "terminating_element": null, "segregated_element": null, "method": "Periodic cells of alternating semiconductor and contact, each with two interfaces and its own orientation of the contact, which takes the strain. The learned potential PET-MAD chose each cell's endings and arrangement. Our DFT code then relaxed all but the semiconductor's middle in r²SCAN (PAW, 480 eV). A barrier joins r²SCAN's Fermi level to the bulk's HSE06 band edges through the electrostatic potential in that middle, with spin–orbit coupling in the valence edge. It and the interface energy are means of the cell's two interfaces. The interface energy is against the bulk semiconductor and the strained contact, whose strain energy is the learned potential's, at the chemical potentials given, which are in the middle of any range that is left free, and against the pure element for any added atoms. That with no reservoir has each cell at the potentials that favour it least, of those that the two crystals allow. A relaxation has settled once its forces are under 0.12 eV/Å and the next step promises under 0.03 eV, or once they are under 0.35 eV/Å and two steps have gained under 0.03 eV.", "check_against_measurements": {"summary": "This method failed its comparison with measurements on such contacts. Against 47 published barriers of cleanly laid contacts on III–V crystals, nearly all pure metals and two on an antimony-covered face, it was 0.30 eV off (root mean square), and 0.19 eV too low on average. The difference between two contacts on one crystal was 0.22 eV off, which is worse than the 0.17 eV of predicting none, though the difference between two semiconductors under one metal did beat that. These compounds, the ordered alloys and interface energies are unchecked. So these values are this method's, and aren't known to be a real contact's.", "properties": {}}, "notes": ["every interface is clean and at 0 K; the search lets the outer 3 to 4 Å of each crystal mix, which for a reactive metal can take up most or all of the contact, as that may be only 11 Å thick", "the search is short and can miss the lowest arrangement, and the barriers have no image lowering or band bending", "the k-mesh is shifted to leave out the zone's centre, so states at a band's very edge aren't sampled; a negative barrier means that the Fermi level lies in the band, and its size is rough", "VASP supplied the band edges' small steps from the k-mesh to the true extrema, and the spin–orbit shift"], "caution": "Some of these results are doubtful; see the notes after them.", "electron_barrier_eV": 0.72, "hole_barrier_eV": 0.85, "hse06_band_gap_eV": 1.57, "interface_energy_J_per_m2": 0.39, "interface_energy_with_no_reservoir_J_per_m2": 0.66, "values_are": "means over the cells", "cells_without_a_result": 0, "barrier_standard_error_eV": 0.11, "barrier_standard_error_is": "from the difference between a cell's two interfaces", "chemical_potentials_against_the_elements_eV": {"Al": -0.27, "Sb": -0.27, "Sc": -0.93, "Pd": -0.93}, "cells": [{"contact_face": "(110)", "contact_strains_percent": [4.9, -1.1], "area_angstrom2": 95.5, "formula": "Al35Pd30Sb39Sc30", "electron_barrier_eV": 0.64, "hole_barrier_eV": 0.93, "interface_energy_J_per_m2": 0.38, "depth_of_the_deepest_atom_whose_bonding_differs_from_the_bulks_angstrom": 4.6, "k_mesh": [4, 4, 1], "largest_force_eV_per_angstrom": 0.077, "relaxation_settled": true, "thickest_mixed_layer_angstrom": 1.5, "contact_atoms": 60, "contact_atoms_over_3.6_angstrom_from_the_semiconductors": 28, "structure_from_the_learned_potential": {"lattice_angstrom": [[4.37, 8.74, 0.0], [-8.74, 4.37, 0.0], [-0.348, -0.745, 33.783]], "species": ["Pd", "Pd", "Pd", "Pd", "Pd", "Sc", "Sc", "Sc", "Pd", "Sc", "Sc", "Sc", "Pd", "Sb", "Sc", "Pd", "Sc", "Sb", "Sb", "Sb", "Sb", "Al", "Al", "Al", "Al", "Al", "Sb", "Sb", "Sb", "Sb", "Sb", "Al", "Al", "Al", "Al", "Al", "Sb", "Sb", "Sb", "Sb", "Sb", "Al", "Al", "Al", "Al", "Al", "Sb", "Sb", "Sb", "Sb", "Sb", "Al", "Al", "Al", "Al", "Al", "Sb", "Sb", "Sb", "Sb", "Sb", "Al", "Al", "Al", "Al", "Al", "Sb", "Sb", "Sb", "Sb", "Sb", "Al", "Al", "Al", "Al", "Al", "Sb", "Sb", "Sb", "Sb", "Sb", "Al", "Al", "Al", "Al", "Al", "Sc", "Pd", "Sb", "Sc", "Sb", "Pd", "Sc", "Sb", "Pd", "Sc", "Sb", "Pd", "Sc", "Sc", "Pd", "Sc", "Sc", "Sc", "Sc", "Pd", "Pd", "Pd", "Pd", "Pd", "Sc", "Pd", "Sc", "Pd", "Sc", "Pd", "Sc", "Pd", "Sc", "Pd", "Sc", "Pd", "Sc", "Pd", "Sc", "Pd", "Sc", "Pd", "Sc", "Pd", "Sc", "Pd", "Sc", "Pd"], "cartesian_positions_angstrom": [[-4.113, 6.113, -12.969], [0.902, 9.183, -12.77], [-4.806, 11.832, -12.804], [-1.239, 4.774, -12.742], [1.737, 3.139, -12.743], [-6.691, 4.667, -12.714], [-4.504, 8.931, -12.538], [-1.578, 7.53, -12.554], [-2.074, 10.453, -12.507], [-3.796, 3.247, -12.466], [1.345, 6.067, -12.259], [-0.856, 1.714, -12.152], [-7.421, 5.791, -10.425], [1.775, 8.389, -10.324], [-4.222, 6.226, -10.334], [-0.719, 6.56, -10.134], [-4.217, 11.385, -10.233], [-1.942, 4.091, -10.184], [-6.413, 8.409, -10.154], [-2.474, 8.796, -10.076], [-5.827, 3.58, -10.198], [-0.345, 0.591, -8.811], [0.171, 4.463, -8.6], [-0.183, 8.677, -8.556], [-3.988, 4.111, -8.362], [-4.468, 8.775, -8.305], [-4.35, 2.009, -6.881], [-4.354, 6.461, -6.965], [-4.386, 11.17, -7.075], [-0.011, 2.366, -6.912], [-0.017, 6.562, -6.951], [2.185, 6.555, -5.408], [-2.185, 2.185, -5.408], [-2.185, 6.555, -5.408], [-2.185, 10.925, -5.408], [-6.555, 6.555, -5.408], [2.185, 8.74, -3.863], [-2.185, 4.37, -3.863], [-2.185, 8.74, -3.863], [-6.555, 4.37, -3.863], [2.185, 4.37, -3.863], [-4.37, 8.74, -2.318], [0.0, 0.0, -2.318], [0.0, 4.37, -2.318], [0.0, 8.74, -2.318], [-4.37, 4.37, -2.318], [-4.37, 10.925, -0.772], [0.0, 2.185, -0.772], [0.0, 6.555, -0.772], [-4.37, 2.185, -0.772], [-4.37, 6.555, -0.772], [-2.185, 6.555, 0.772], [-2.185, 10.925, 0.772], [-6.555, 6.555, 0.772], [2.185, 6.555, 0.772], [-2.185, 2.185, 0.772], [-2.185, 8.74, 2.318], [-6.555, 4.37, 2.318], [2.185, 4.37, 2.318], [2.185, 8.74, 2.318], [-2.185, 4.37, 2.318], [0.0, 4.37, 3.863], [0.0, 8.74, 3.863], [-4.37, 4.37, 3.863], [-4.37, 8.74, 3.863], [-4.37, 13.11, 3.863], [0.0, 6.555, 5.408], [-4.37, 2.185, 5.408], [-4.37, 6.555, 5.408], [-4.37, 10.925, 5.408], [0.0, 2.185, 5.408], [-6.559, 6.622, 6.983], [2.173, 6.569, 6.995], [-2.198, 2.14, 6.894], [-2.159, 6.55, 6.924], [-2.187, 10.878, 6.907], [2.202, 8.8, 8.523], [-2.141, 8.721, 8.511], [-2.154, 4.309, 8.438], [-6.646, 4.313, 8.427], [2.041, 4.433, 8.647], [-4.443, 7.906, 9.724], [-4.509, 5.253, 9.612], [0.065, 8.873, 10.139], [0.057, 0.737, 9.908], [-0.141, 3.489, 10.144], [-2.019, 6.456, 10.668], [-3.048, 4.033, 11.135], [-0.078, 10.742, 12.085], [2.432, 4.641, 12.003], [-4.795, 11.982, 11.926], [-4.717, 6.352, 11.828], [-6.338, 4.101, 11.803], [0.459, 6.934, 12.008], [1.135, 2.18, 11.996], [-1.57, 1.686, 12.092], [-3.254, 8.65, 12.171], [-0.602, 4.507, 12.287], [-3.11, 4.577, 13.852], [-0.939, 8.813, 14.123], [0.258, 0.354, 14.245], [-5.991, 6.159, 14.276], [-3.825, 10.49, 14.303], [2.091, 7.546, 14.3], [-0.075, 3.187, 14.439], [-3.543, 7.335, 14.509], [2.39, 4.694, 14.716], [-5.784, 3.159, 14.482], [-2.683, 1.574, 14.533], [-0.47, 6.077, 14.594], [-4.837, 8.275, 16.705], [-2.32, 9.692, 16.504], [-7.116, 3.925, 16.628], [-4.483, 5.28, 16.444], [0.912, 5.398, 16.8], [3.49, 6.845, 16.638], [-1.249, 0.99, 16.676], [1.32, 2.443, 16.628], [-1.99, 6.779, 16.638], [0.521, 8.251, 16.515], [-4.187, 2.42, 16.57], [-1.73, 3.887, 16.444], [-5.963, 6.1, 18.79], [-3.372, 7.594, 18.975], [-3.743, 10.45, 18.897], [-5.468, 3.224, 18.877], [-0.14, 3.153, 18.966], [2.376, 4.634, 19.099], [2.015, 7.606, 18.972], [0.095, 0.31, 19.023], [-2.974, 4.596, 18.781], [-0.422, 6.111, 19.108], [-0.893, 9.062, 18.887], [-2.665, 1.736, 19.104]]}, "structure_relaxed_in_r2scan": {"lattice_angstrom": [[4.37, 8.74, 0.0], [-8.74, 4.37, 0.0], [-0.386, -0.744, 33.794]], "species": ["Pd", "Pd", "Pd", "Pd", "Pd", "Sc", "Sc", "Sc", "Pd", "Sc", "Sc", "Sc", "Pd", "Sb", "Sc", "Pd", "Sc", "Sb", "Sb", "Sb", "Sb", "Al", "Al", "Al", "Al", "Al", "Sb", "Sb", "Sb", "Sb", "Sb", "Al", "Al", "Al", "Al", "Al", "Sb", "Sb", "Sb", "Sb", "Sb", "Al", "Al", "Al", "Al", "Al", "Sb", "Sb", "Sb", "Sb", "Sb", "Al", "Al", "Al", "Al", "Al", "Sb", "Sb", "Sb", "Sb", "Sb", "Al", "Al", "Al", "Al", "Al", "Sb", "Sb", "Sb", "Sb", "Sb", "Al", "Al", "Al", "Al", "Al", "Sb", "Sb", "Sb", "Sb", "Sb", "Al", "Al", "Al", "Al", "Al", "Sc", "Pd", "Sb", "Sc", "Sb", "Pd", "Sc", "Sb", "Pd", "Sc", "Sb", "Pd", "Sc", "Sc", "Pd", "Sc", "Sc", "Sc", "Sc", "Pd", "Pd", "Pd", "Pd", "Pd", "Sc", "Pd", "Sc", "Pd", "Sc", "Pd", "Sc", "Pd", "Sc", "Pd", "Sc", "Pd", "Sc", "Pd", "Sc", "Pd", "Sc", "Pd", "Sc", "Pd", "Sc", "Pd", "Sc", "Pd"], "cartesian_positions_angstrom": [[-4.065, 6.122, -12.986], [1.009, 9.184, -12.75], [-4.805, 11.873, -12.8], [-1.196, 4.818, -12.729], [1.784, 3.102, -12.752], [-6.643, 4.668, -12.748], [-4.473, 8.921, -12.553], [-1.549, 7.536, -12.534], [-2.088, 10.402, -12.445], [-3.795, 3.231, -12.493], [1.373, 6.072, -12.272], [-0.833, 1.676, -12.171], [-7.39, 5.753, -10.423], [1.744, 8.285, -10.285], [-4.24, 6.2, -10.367], [-0.64, 6.537, -10.089], [-4.188, 11.416, -10.258], [-1.96, 4.1, -10.191], [-6.436, 8.38, -10.156], [-2.486, 8.756, -10.037], [-5.788, 3.545, -10.23], [-0.417, 0.692, -8.912], [0.16, 4.456, -8.603], [-0.213, 8.701, -8.556], [-4.018, 4.151, -8.361], [-4.495, 8.751, -8.308], [-4.345, 2.039, -6.878], [-4.366, 6.477, -6.931], [-4.393, 11.158, -7.076], [-0.018, 2.365, -6.903], [-0.021, 6.575, -6.948], [2.185, 6.555, -5.408], [-2.185, 2.185, -5.408], [-2.185, 6.555, -5.408], [-2.185, 10.925, -5.408], [-6.555, 6.555, -5.408], [2.185, 8.74, -3.863], [-2.185, 4.37, -3.863], [-2.185, 8.74, -3.863], [-6.555, 4.37, -3.863], [2.185, 4.37, -3.863], [-4.37, 8.74, -2.318], [0.0, 0.0, -2.318], [0.0, 4.37, -2.318], [0.0, 8.74, -2.318], [-4.37, 4.37, -2.318], [-4.37, 10.925, -0.772], [0.0, 2.185, -0.772], [0.0, 6.555, -0.772], [-4.37, 2.185, -0.772], [-4.37, 6.555, -0.772], [-2.185, 6.555, 0.772], [-2.185, 10.925, 0.772], [-6.555, 6.555, 0.772], [2.185, 6.555, 0.772], [-2.185, 2.185, 0.772], [-2.185, 8.74, 2.318], [-6.555, 4.37, 2.318], [2.185, 4.37, 2.318], [2.185, 8.74, 2.318], [-2.185, 4.37, 2.318], [0.0, 4.37, 3.863], [0.0, 8.74, 3.863], [-4.37, 4.37, 3.863], [-4.37, 8.74, 3.863], [-4.37, 13.11, 3.863], [0.0, 6.555, 5.408], [-4.37, 2.185, 5.408], [-4.37, 6.555, 5.408], [-4.37, 10.925, 5.408], [0.0, 2.185, 5.408], [-6.557, 6.608, 6.984], [2.181, 6.573, 6.992], [-2.198, 2.147, 6.896], [-2.156, 6.545, 6.943], [-2.183, 10.884, 6.918], [2.224, 8.8, 8.51], [-2.149, 8.719, 8.508], [-2.132, 4.304, 8.45], [-6.631, 4.327, 8.426], [2.046, 4.411, 8.616], [-4.456, 7.869, 9.726], [-4.492, 5.231, 9.648], [0.068, 8.846, 10.102], [0.074, 0.74, 9.934], [-0.106, 3.512, 10.151], [-2.04, 6.446, 10.695], [-3.044, 4.029, 11.198], [-0.099, 10.69, 12.045], [2.406, 4.613, 12.023], [-4.747, 12.066, 11.971], [-4.764, 6.359, 11.832], [-6.284, 4.111, 11.843], [0.451, 6.934, 11.973], [1.083, 2.146, 11.972], [-1.599, 1.742, 12.135], [-3.324, 8.624, 12.189], [-0.581, 4.528, 12.284], [-3.134, 4.583, 13.855], [-0.972, 8.807, 14.119], [0.303, 0.386, 14.245], [-6.015, 6.186, 14.276], [-3.834, 10.5, 14.326], [2.073, 7.546, 14.289], [-0.102, 3.196, 14.442], [-3.582, 7.311, 14.533], [2.368, 4.696, 14.712], [-5.741, 3.107, 14.463], [-2.774, 1.604, 14.512], [-0.409, 6.076, 14.59], [-4.822, 8.276, 16.715], [-2.321, 9.69, 16.52], [-7.105, 3.916, 16.627], [-4.482, 5.258, 16.444], [0.905, 5.383, 16.817], [3.48, 6.835, 16.658], [-1.251, 1.002, 16.646], [1.301, 2.423, 16.627], [-1.976, 6.764, 16.636], [0.507, 8.246, 16.504], [-4.195, 2.394, 16.596], [-1.78, 3.868, 16.417], [-5.962, 6.122, 18.778], [-3.341, 7.621, 18.977], [-3.736, 10.449, 18.924], [-5.42, 3.296, 18.844], [-0.146, 3.164, 18.985], [2.373, 4.668, 19.12], [2.005, 7.631, 18.95], [0.084, 0.321, 19.026], [-2.951, 4.605, 18.788], [-0.418, 6.133, 19.13], [-0.893, 9.067, 18.92], [-2.661, 1.722, 19.12]]}}, {"contact_face": "(100)", "contact_strains_percent": [-1.1, -1.1], "area_angstrom2": 95.5, "formula": "Al40Pd32Sb46Sc36", "electron_barrier_eV": 0.83, "hole_barrier_eV": 0.74, "interface_energy_J_per_m2": 0.48, "rough_electron_barriers_at_the_semiconductors_upper_and_lower_faces_from_the_field_in_its_middle_eV": [1.01, 0.66], "k_mesh": [4, 4, 1], "largest_force_eV_per_angstrom": 0.094, "relaxation_settled": true, "thickest_mixed_layer_angstrom": 1.8, "contact_atoms": 68, "contact_atoms_over_3.6_angstrom_from_the_semiconductors": 38, "structure_from_the_learned_potential": {"lattice_angstrom": [[4.37, 8.74, 0.0], [-8.74, 4.37, 0.0], [-1.894, 4.86, 39.127]], "species": ["Sc", "Sc", "Sc", "Sc", "Sc", "Sc", "Sc", "Sc", "Sc", "Pd", "Pd", "Pd", "Sb", "Pd", "Sb", "Sb", "Sb", "Pd", "Sb", "Sc", "Sc", "Al", "Al", "Al", "Al", "Al", "Sb", "Sb", "Sb", "Sb", "Sb", "Al", "Al", "Al", "Al", "Al", "Sb", "Sb", "Sb", "Sb", "Sb", "Al", "Al", "Al", "Al", "Al", "Sb", "Sb", "Sb", "Sb", "Sb", "Al", "Al", "Al", "Al", "Al", "Sb", "Sb", "Sb", "Sb", "Sb", "Al", "Al", "Al", "Al", "Al", "Sb", "Sb", "Sb", "Sb", "Sb", "Al", "Al", "Al", "Al", "Al", "Sb", "Sb", "Sb", "Sb", "Sb", "Al", "Al", "Al", "Al", "Al", "Sb", "Sb", "Sb", "Sb", "Sb", "Al", "Al", "Al", "Al", "Al", "Sb", "Sb", "Sb", "Sb", "Sb", "Sc", "Sc", "Sc", "Sc", "Sc", "Sc", "Sc", "Sb", "Pd", "Pd", "Pd", "Pd", "Pd", "Pd", "Pd", "Pd", "Pd", "Sc", "Sc", "Sc", "Sc", "Sc", "Sc", "Sc", "Sc", "Sc", "Pd", "Pd", "Pd", "Pd", "Pd", "Pd", "Pd", "Pd", "Pd", "Sc", "Sc", "Sc", "Sc", "Sc", "Sc", "Sc", "Sc", "Sc", "Pd", "Pd", "Pd", "Pd", "Pd", "Pd", "Pd", "Pd", "Pd"], "cartesian_positions_angstrom": [[0.456, 7.827, -15.885], [-5.146, 10.957, -15.795], [-2.204, 1.933, -15.893], [-3.487, 6.097, -15.747], [-5.057, 3.289, -15.727], [-7.982, 4.967, -15.734], [-0.547, 4.622, -15.555], [-2.424, 9.109, -15.342], [-6.135, 7.905, -15.245], [-2.722, 11.482, -14.159], [-5.871, 5.366, -14.13], [1.429, 5.934, -14.081], [2.394, 8.572, -13.9], [0.114, 10.13, -13.826], [-2.907, 3.954, -13.706], [-1.212, 7.02, -13.536], [0.427, 2.378, -13.489], [-3.988, 7.238, -13.336], [-4.552, 9.781, -13.113], [-4.064, 12.837, -12.22], [-0.247, 4.668, -11.985], [-1.586, 10.826, -11.96], [-5.815, 6.55, -11.782], [2.129, 6.477, -11.674], [-3.246, 2.126, -11.567], [-2.875, 6.662, -11.241], [-6.399, 4.331, -10.176], [2.235, 8.751, -10.135], [2.12, 4.234, -10.07], [-2.158, 8.908, -10.036], [-2.29, 4.285, -9.958], [-8.657, 4.365, -8.584], [-4.371, 8.835, -8.538], [0.017, 8.701, -8.518], [-0.018, 4.312, -8.455], [-4.422, 4.376, -8.372], [-4.36, 2.139, -6.949], [-4.376, 6.633, -6.976], [-4.381, 10.97, -6.969], [0.001, 2.127, -6.966], [0.008, 6.533, -6.97], [2.185, 6.555, -5.408], [-2.185, 2.185, -5.408], [-2.185, 6.555, -5.408], [-2.185, 10.925, -5.408], [-6.555, 6.555, -5.408], [2.185, 8.74, -3.863], [-2.185, 4.37, -3.863], [-2.185, 8.74, -3.863], [-6.555, 4.37, -3.863], [2.185, 4.37, -3.863], [-4.37, 8.74, -2.318], [0.0, 0.0, -2.318], [0.0, 4.37, -2.318], [0.0, 8.74, -2.318], [-4.37, 4.37, -2.318], [-4.37, 10.925, -0.772], [0.0, 2.185, -0.772], [0.0, 6.555, -0.772], [-4.37, 2.185, -0.772], [-4.37, 6.555, -0.772], [-2.185, 6.555, 0.772], [-2.185, 10.925, 0.772], [-6.555, 6.555, 0.772], [2.185, 6.555, 0.772], [-2.185, 2.185, 0.772], [-2.185, 8.74, 2.318], [-6.555, 4.37, 2.318], [2.185, 4.37, 2.318], [2.185, 8.74, 2.318], [-2.185, 4.37, 2.318], [0.0, 4.37, 3.863], [0.0, 8.74, 3.863], [-4.37, 4.37, 3.863], [-4.37, 8.74, 3.863], [-4.37, 13.11, 3.863], [0.0, 6.555, 5.408], [-4.37, 2.185, 5.408], [-4.37, 6.555, 5.408], [-4.37, 10.925, 5.408], [0.0, 2.185, 5.408], [-6.521, 6.423, 6.971], [2.2, 6.526, 6.91], [-2.213, 2.142, 6.921], [-2.213, 6.588, 6.947], [-2.19, 11.052, 7.012], [-2.25, 4.351, 8.418], [2.126, 8.696, 8.448], [-6.287, 8.708, 8.424], [-2.22, 8.76, 8.498], [-6.238, 4.402, 8.673], [0.136, 4.347, 9.576], [0.078, 0.246, 9.669], [-0.04, 8.58, 9.991], [-4.278, 8.823, 10.235], [-2.601, 4.288, 11.09], [-0.35, 2.356, 11.298], [-0.31, 6.251, 11.353], [-3.81, 11.333, 11.346], [-0.266, 10.441, 11.882], [-4.633, 7.254, 12.522], [1.354, 4.075, 13.166], [-5.192, 4.272, 13.275], [-2.758, 9.653, 13.46], [-8.558, 4.852, 13.405], [0.459, 8.107, 13.47], [-2.144, 5.894, 13.533], [-2.374, 2.569, 13.458], [2.977, 6.638, 13.491], [-0.387, 10.456, 14.94], [-6.506, 6.126, 14.956], [-4.958, 8.748, 14.98], [2.42, 9.188, 15.204], [-2.942, 11.956, 15.136], [-0.413, 3.163, 15.18], [-1.676, 7.782, 15.297], [-3.361, 4.336, 15.321], [0.708, 5.918, 15.262], [-2.59, 9.753, 16.771], [0.356, 8.268, 16.85], [3.25, 6.777, 16.526], [-4.063, 6.772, 16.492], [-1.246, 5.332, 16.822], [1.729, 3.863, 16.732], [-5.503, 3.896, 16.769], [-2.605, 2.361, 16.871], [0.333, 0.958, 16.743], [-3.393, 11.884, 18.401], [-0.405, 10.401, 18.529], [2.533, 8.923, 18.453], [-4.816, 9.012, 18.264], [-1.827, 7.569, 18.431], [1.056, 6.067, 18.379], [-6.281, 6.078, 18.419], [-3.364, 4.572, 18.445], [-0.413, 3.118, 18.494], [-2.578, 9.707, 20.104], [0.328, 8.237, 20.268], [3.191, 6.764, 20.0], [-4.062, 6.822, 19.875], [-1.118, 5.32, 20.103], [1.744, 3.91, 20.066], [-5.544, 3.848, 20.046], [-2.604, 2.397, 20.141], [0.298, 0.944, 20.187], [-3.43, 11.799, 21.622], [-0.405, 10.371, 21.981], [2.508, 8.975, 21.785], [-4.754, 8.939, 21.575], [-1.963, 7.501, 21.606], [1.1, 6.099, 21.877], [-6.21, 6.125, 21.598], [-3.392, 4.72, 21.524], [-0.38, 3.092, 21.842]]}, "structure_relaxed_in_r2scan": {"lattice_angstrom": [[4.37, 8.74, 0.0], [-8.74, 4.37, 0.0], [-1.906, 4.871, 39.113]], "species": ["Sc", "Sc", "Sc", "Sc", "Sc", "Sc", "Sc", "Sc", "Sc", "Pd", "Pd", "Pd", "Sb", "Pd", "Sb", "Sb", "Sb", "Pd", "Sb", "Sc", "Sc", "Al", "Al", "Al", "Al", "Al", "Sb", "Sb", "Sb", "Sb", "Sb", "Al", "Al", "Al", "Al", "Al", "Sb", "Sb", "Sb", "Sb", "Sb", "Al", "Al", "Al", "Al", "Al", "Sb", "Sb", "Sb", "Sb", "Sb", "Al", "Al", "Al", "Al", "Al", "Sb", "Sb", "Sb", "Sb", "Sb", "Al", "Al", "Al", "Al", "Al", "Sb", "Sb", "Sb", "Sb", "Sb", "Al", "Al", "Al", "Al", "Al", "Sb", "Sb", "Sb", "Sb", "Sb", "Al", "Al", "Al", "Al", "Al", "Sb", "Sb", "Sb", "Sb", "Sb", "Al", "Al", "Al", "Al", "Al", "Sb", "Sb", "Sb", "Sb", "Sb", "Sc", "Sc", "Sc", "Sc", "Sc", "Sc", "Sc", "Sb", "Pd", "Pd", "Pd", "Pd", "Pd", "Pd", "Pd", "Pd", "Pd", "Sc", "Sc", "Sc", "Sc", "Sc", "Sc", "Sc", "Sc", "Sc", "Pd", "Pd", "Pd", "Pd", "Pd", "Pd", "Pd", "Pd", "Pd", "Sc", "Sc", "Sc", "Sc", "Sc", "Sc", "Sc", "Sc", "Sc", "Pd", "Pd", "Pd", "Pd", "Pd", "Pd", "Pd", "Pd", "Pd"], "cartesian_positions_angstrom": [[0.422, 7.844, -15.899], [-5.186, 11.005, -15.806], [-2.183, 1.888, -15.911], [-3.476, 6.105, -15.705], [-5.05, 3.278, -15.753], [-7.94, 4.969, -15.748], [-0.518, 4.594, -15.561], [-2.467, 9.116, -15.323], [-6.14, 7.923, -15.276], [-2.73, 11.497, -14.143], [-5.811, 5.367, -14.146], [1.404, 5.953, -14.077], [2.317, 8.594, -13.861], [0.048, 10.136, -13.756], [-2.845, 3.884, -13.763], [-1.243, 7.033, -13.555], [0.492, 2.363, -13.419], [-3.998, 7.286, -13.324], [-4.617, 9.805, -13.132], [-4.086, 12.832, -12.271], [-0.269, 4.695, -12.06], [-1.595, 10.836, -11.948], [-5.794, 6.552, -11.778], [2.095, 6.497, -11.677], [-3.218, 2.08, -11.578], [-2.862, 6.628, -11.264], [-6.41, 4.322, -10.179], [2.231, 8.731, -10.098], [2.124, 4.244, -10.071], [-2.165, 8.88, -10.043], [-2.291, 4.254, -9.98], [-8.659, 4.37, -8.574], [-4.371, 8.827, -8.538], [0.001, 8.693, -8.507], [-0.026, 4.312, -8.47], [-4.42, 4.378, -8.388], [-4.361, 2.144, -6.943], [-4.382, 6.625, -6.963], [-4.375, 10.968, -6.96], [0.004, 2.136, -6.956], [0.001, 6.524, -6.957], [2.185, 6.555, -5.408], [-2.185, 2.185, -5.408], [-2.185, 6.555, -5.408], [-2.185, 10.925, -5.408], [-6.555, 6.555, -5.408], [2.185, 8.74, -3.863], [-2.185, 4.37, -3.863], [-2.185, 8.74, -3.863], [-6.555, 4.37, -3.863], [2.185, 4.37, -3.863], [-4.37, 8.74, -2.318], [0.0, 0.0, -2.318], [0.0, 4.37, -2.318], [0.0, 8.74, -2.318], [-4.37, 4.37, -2.318], [-4.37, 10.925, -0.772], [0.0, 2.185, -0.772], [0.0, 6.555, -0.772], [-4.37, 2.185, -0.772], [-4.37, 6.555, -0.772], [-2.185, 6.555, 0.772], [-2.185, 10.925, 0.772], [-6.555, 6.555, 0.772], [2.185, 6.555, 0.772], [-2.185, 2.185, 0.772], [-2.185, 8.74, 2.318], [-6.555, 4.37, 2.318], [2.185, 4.37, 2.318], [2.185, 8.74, 2.318], [-2.185, 4.37, 2.318], [0.0, 4.37, 3.863], [0.0, 8.74, 3.863], [-4.37, 4.37, 3.863], [-4.37, 8.74, 3.863], [-4.37, 13.11, 3.863], [0.0, 6.555, 5.408], [-4.37, 2.185, 5.408], [-4.37, 6.555, 5.408], [-4.37, 10.925, 5.408], [0.0, 2.185, 5.408], [-6.526, 6.443, 6.961], [2.201, 6.525, 6.919], [-2.211, 2.143, 6.926], [-2.21, 6.584, 6.957], [-2.194, 11.041, 7.023], [-2.247, 4.347, 8.425], [2.114, 8.695, 8.448], [-6.304, 8.7, 8.437], [-2.239, 8.748, 8.52], [-6.259, 4.42, 8.642], [0.125, 4.334, 9.607], [0.061, 0.212, 9.683], [-0.051, 8.583, 10.005], [-4.304, 8.806, 10.272], [-2.59, 4.277, 11.115], [-0.345, 2.329, 11.306], [-0.308, 6.255, 11.361], [-3.836, 11.29, 11.335], [-0.254, 10.464, 11.859], [-4.676, 7.224, 12.543], [1.308, 4.051, 13.195], [-5.191, 4.253, 13.347], [-2.752, 9.706, 13.52], [-8.572, 4.798, 13.498], [0.473, 8.128, 13.489], [-2.171, 5.933, 13.563], [-2.36, 2.561, 13.485], [2.956, 6.6, 13.473], [-0.368, 10.451, 14.932], [-6.529, 6.161, 14.905], [-4.966, 8.754, 14.96], [2.41, 9.228, 15.218], [-2.881, 11.974, 15.173], [-0.406, 3.177, 15.187], [-1.652, 7.804, 15.291], [-3.334, 4.306, 15.335], [0.736, 5.917, 15.255], [-2.562, 9.76, 16.786], [0.377, 8.267, 16.853], [3.281, 6.8, 16.482], [-4.062, 6.776, 16.49], [-1.239, 5.354, 16.809], [1.721, 3.866, 16.733], [-5.47, 3.896, 16.804], [-2.587, 2.362, 16.917], [0.357, 0.957, 16.745], [-3.386, 11.88, 18.399], [-0.389, 10.377, 18.572], [2.555, 8.924, 18.446], [-4.819, 9.023, 18.209], [-1.795, 7.594, 18.424], [1.08, 6.066, 18.368], [-6.274, 6.098, 18.405], [-3.348, 4.573, 18.433], [-0.387, 3.113, 18.51], [-2.569, 9.716, 20.103], [0.341, 8.241, 20.27], [3.203, 6.762, 20.004], [-4.051, 6.841, 19.85], [-1.104, 5.336, 20.079], [1.75, 3.928, 20.065], [-5.537, 3.854, 20.036], [-2.59, 2.408, 20.149], [0.321, 0.946, 20.198], [-3.462, 11.783, 21.615], [-0.425, 10.394, 21.971], [2.528, 8.977, 21.779], [-4.737, 8.952, 21.61], [-1.962, 7.51, 21.587], [1.132, 6.126, 21.891], [-6.154, 6.162, 21.537], [-3.362, 4.734, 21.471], [-0.395, 3.084, 21.835]]}}, {"contact_face": "(110)", "contact_strains_percent": [-0.5, -6.2], "area_angstrom2": 57.3, "formula": "Al20Pd24Sb21Sc25", "electron_barrier_eV": 0.58, "hole_barrier_eV": 0.99, "interface_energy_J_per_m2": 0.35, "rough_electron_barriers_at_the_semiconductors_upper_and_lower_faces_from_the_field_in_its_middle_eV": [0.97, 0.19], "k_mesh": [4, 4, 1], "largest_force_eV_per_angstrom": 0.069, "relaxation_settled": true, "thickest_mixed_layer_angstrom": 0.7, "contact_atoms": 49, "contact_atoms_over_3.6_angstrom_from_the_semiconductors": 30, "structure_from_the_learned_potential": {"lattice_angstrom": [[4.37, 4.37, 0.0], [-8.74, 4.37, 0.0], [4.881, -0.417, 35.892]], "species": ["Sc", "Sc", "Sc", "Sc", "Pd", "Pd", "Pd", "Pd", "Pd", "Pd", "Pd", "Pd", "Sc", "Sc", "Sc", "Sc", "Sc", "Sb", "Sb", "Sc", "Sb", "Al", "Al", "Al", "Sb", "Sb", "Sb", "Al", "Al", "Al", "Sb", "Sb", "Sb", "Al", "Al", "Al", "Sb", "Sb", "Sb", "Al", "Al", "Al", "Sb", "Sb", "Sb", "Al", "Al", "Al", "Sb", "Sb", "Sb", "Al", "Al", "Al", "Sb", "Sb", "Sb", "Al", "Sc", "Sc", "Sc", "Pd", "Pd", "Pd", "Pd", "Al", "Pd", "Pd", "Pd", "Pd", "Sc", "Sc", "Sc", "Sc", "Sc", "Sc", "Sc", "Sc", "Pd", "Pd", "Pd", "Pd", "Sc", "Sc", "Sc", "Sc", "Pd", "Pd", "Pd", "Pd"], "cartesian_positions_angstrom": [[-2.705, 7.098, -15.278], [-1.66, 1.655, -15.258], [-4.913, 4.892, -15.274], [0.546, 3.862, -15.25], [-7.641, 5.484, -15.121], [-5.474, 7.649, -15.129], [-2.183, 4.378, -14.984], [0.003, 6.562, -14.929], [-3.856, 6.013, -13.066], [-0.521, 2.748, -13.044], [-5.978, 3.804, -12.986], [1.598, 4.959, -12.96], [-4.372, 8.744, -12.808], [-6.557, 6.559, -12.647], [-1.158, 5.474, -12.566], [-3.221, 3.292, -12.574], [-0.179, 2.268, -10.34], [2.257, 4.3, -10.326], [-6.625, 4.438, -10.335], [-4.196, 6.469, -10.347], [-2.189, 4.368, -9.954], [0.108, 4.466, -8.527], [-4.478, 4.272, -8.525], [-8.728, 4.37, -8.463], [-4.375, 6.515, -6.979], [0.006, 2.224, -6.978], [-4.371, 2.183, -6.936], [-2.185, 2.185, -5.408], [-2.185, 6.555, -5.408], [2.185, 2.185, -5.408], [-2.185, 4.37, -3.863], [-6.555, 4.37, -3.863], [2.185, 4.37, -3.863], [-8.74, 4.37, -2.318], [0.0, 4.37, -2.318], [-4.37, 4.37, -2.318], [0.0, 2.185, -0.772], [-4.37, 2.185, -0.772], [-4.37, 6.555, -0.772], [-2.185, 6.555, 0.772], [-6.555, 6.555, 0.772], [-2.185, 2.185, 0.772], [-6.555, 4.37, 2.318], [2.185, 4.37, 2.318], [-2.185, 4.37, 2.318], [0.0, 4.37, 3.863], [-4.37, 4.37, 3.863], [0.0, 0.0, 3.863], [-4.37, 2.185, 5.408], [-4.37, 6.555, 5.408], [0.0, 2.185, 5.408], [-6.557, 6.509, 6.926], [-2.2, 2.263, 7.01], [-2.174, 6.449, 6.91], [-6.333, 4.254, 8.402], [1.922, 4.345, 8.508], [-2.156, 4.442, 8.661], [0.034, 0.501, 9.374], [-2.243, 2.314, 10.671], [-0.001, 4.415, 10.807], [-5.496, 5.609, 10.849], [2.85, 3.933, 11.223], [-2.806, 5.111, 11.249], [-5.013, 2.847, 11.274], [0.51, 1.79, 11.394], [-3.24, 7.729, 11.397], [1.11, 5.575, 13.103], [-1.126, 3.411, 13.223], [-4.417, 6.615, 13.363], [-6.544, 4.56, 13.403], [-3.831, 3.905, 13.443], [-0.562, 0.68, 13.533], [-1.632, 6.112, 13.504], [1.637, 2.924, 13.581], [-2.214, 2.306, 15.743], [-5.474, 5.601, 15.833], [-0.019, 4.506, 15.772], [-3.308, 7.779, 15.818], [2.714, 3.963, 16.08], [-4.956, 2.879, 15.962], [0.528, 1.768, 16.025], [-2.751, 5.04, 15.93], [-3.844, 3.955, 18.32], [1.598, 2.869, 18.385], [-1.665, 6.137, 18.303], [-0.572, 0.696, 18.381], [1.059, 5.606, 18.131], [-6.573, 4.493, 18.172], [-1.135, 3.42, 18.092], [-4.4, 6.698, 18.199]]}, "structure_relaxed_in_r2scan": {"lattice_angstrom": [[4.37, 4.37, 0.0], [-8.74, 4.37, 0.0], [4.899, -0.424, 36.054]], "species": ["Sc", "Sc", "Sc", "Sc", "Pd", "Pd", "Pd", "Pd", "Pd", "Pd", "Pd", "Pd", "Sc", "Sc", "Sc", "Sc", "Sc", "Sb", "Sb", "Sc", "Sb", "Al", "Al", "Al", "Sb", "Sb", "Sb", "Al", "Al", "Al", "Sb", "Sb", "Sb", "Al", "Al", "Al", "Sb", "Sb", "Sb", "Al", "Al", "Al", "Sb", "Sb", "Sb", "Al", "Al", "Al", "Sb", "Sb", "Sb", "Al", "Al", "Al", "Sb", "Sb", "Sb", "Al", "Sc", "Sc", "Sc", "Pd", "Pd", "Pd", "Pd", "Al", "Pd", "Pd", "Pd", "Pd", "Sc", "Sc", "Sc", "Sc", "Sc", "Sc", "Sc", "Sc", "Pd", "Pd", "Pd", "Pd", "Sc", "Sc", "Sc", "Sc", "Pd", "Pd", "Pd", "Pd"], "cartesian_positions_angstrom": [[-2.724, 7.094, -15.299], [-1.657, 1.661, -15.292], [-4.907, 4.877, -15.321], [0.53, 3.878, -15.3], [-7.643, 5.489, -15.092], [-5.475, 7.639, -15.085], [-2.185, 4.374, -14.939], [-0.001, 6.561, -14.892], [-3.863, 5.967, -13.057], [-0.511, 2.784, -13.044], [-5.964, 3.803, -13.014], [1.59, 4.951, -12.997], [-4.37, 8.744, -12.74], [-6.553, 6.562, -12.649], [-1.174, 5.48, -12.536], [-3.204, 3.273, -12.539], [-0.136, 2.276, -10.308], [2.346, 4.273, -10.337], [-6.711, 4.471, -10.342], [-4.23, 6.468, -10.312], [-2.18, 4.373, -9.919], [0.135, 4.483, -8.56], [-4.499, 4.259, -8.566], [-8.739, 4.37, -8.384], [-4.369, 6.488, -6.956], [0.0, 2.251, -6.956], [-4.37, 2.187, -6.939], [-2.185, 2.185, -5.408], [-2.185, 6.555, -5.408], [2.185, 2.185, -5.408], [-2.185, 4.37, -3.863], [-6.555, 4.37, -3.863], [2.185, 4.37, -3.863], [-8.74, 4.37, -2.318], [0.0, 4.37, -2.318], [-4.37, 4.37, -2.318], [0.0, 2.185, -0.772], [-4.37, 2.185, -0.772], [-4.37, 6.555, -0.772], [-2.185, 6.555, 0.772], [-6.555, 6.555, 0.772], [-2.185, 2.185, 0.772], [-6.555, 4.37, 2.318], [2.185, 4.37, 2.318], [-2.185, 4.37, 2.318], [0.0, 4.37, 3.863], [-4.37, 4.37, 3.863], [0.0, 0.0, 3.863], [-4.37, 2.185, 5.408], [-4.37, 6.555, 5.408], [0.0, 2.185, 5.408], [-6.558, 6.534, 6.92], [-2.202, 2.273, 7.004], [-2.173, 6.464, 6.918], [-6.337, 4.289, 8.368], [1.934, 4.379, 8.458], [-2.128, 4.435, 8.621], [0.043, 0.52, 9.36], [-2.24, 2.304, 10.656], [0.003, 4.376, 10.741], [-5.478, 5.585, 10.833], [2.869, 3.935, 11.215], [-2.811, 5.089, 11.234], [-5.024, 2.826, 11.282], [0.518, 1.739, 11.402], [-3.237, 7.692, 11.349], [1.104, 5.551, 13.044], [-1.128, 3.391, 13.162], [-4.42, 6.607, 13.329], [-6.544, 4.537, 13.36], [-3.832, 3.881, 13.458], [-0.589, 0.673, 13.571], [-1.626, 6.082, 13.506], [1.611, 2.913, 13.589], [-2.215, 2.309, 15.765], [-5.477, 5.608, 15.836], [-0.012, 4.494, 15.793], [-3.299, 7.778, 15.831], [2.718, 3.96, 16.165], [-4.958, 2.88, 16.035], [0.525, 1.761, 16.118], [-2.74, 5.033, 16.034], [-3.842, 3.947, 18.42], [1.611, 2.868, 18.475], [-1.66, 6.13, 18.422], [-0.582, 0.705, 18.482], [1.061, 5.601, 18.138], [-6.57, 4.493, 18.204], [-1.134, 3.421, 18.13], [-4.392, 6.697, 18.218]]}}, {"contact_face": "(100)", "contact_strains_percent": [4.9, 4.9], "area_angstrom2": 95.5, "formula": "Al35Pd35Sb40Sc32", "electron_barrier_eV": 0.82, "hole_barrier_eV": 0.75, "interface_energy_J_per_m2": 0.35, "depth_of_the_deepest_atom_whose_bonding_differs_from_the_bulks_angstrom": 4.7, "k_mesh": [4, 4, 1], "largest_force_eV_per_angstrom": 0.094, "relaxation_settled": true, "thickest_mixed_layer_angstrom": 0.5, "contact_atoms": 67, "contact_atoms_over_3.6_angstrom_from_the_semiconductors": 39, "structure_from_the_learned_potential": {"lattice_angstrom": [[4.37, 8.74, 0.0], [-8.74, 4.37, 0.0], [0.025, 4.502, 35.616]], "species": ["Pd", "Pd", "Pd", "Pd", "Pd", "Pd", "Pd", "Pd", "Sc", "Sc", "Sc", "Sc", "Sc", "Sc", "Sc", "Sc", "Pd", "Pd", "Pd", "Sb", "Sb", "Sb", "Sb", "Sb", "Pd", "Pd", "Pd", "Al", "Al", "Al", "Al", "Al", "Sb", "Sb", "Sb", "Sb", "Sb", "Al", "Al", "Al", "Al", "Al", "Sb", "Sb", "Sb", "Sb", "Sb", "Al", "Al", "Al", "Al", "Al", "Sb", "Sb", "Sb", "Sb", "Sb", "Al", "Al", "Al", "Al", "Al", "Sb", "Sb", "Sb", "Sb", "Sb", "Al", "Al", "Al", "Al", "Al", "Sb", "Sb", "Sb", "Sb", "Sb", "Al", "Al", "Al", "Al", "Al", "Sb", "Sb", "Sb", "Sb", "Sb", "Al", "Al", "Al", "Al", "Al", "Pd", "Pd", "Sb", "Sb", "Sb", "Sb", "Sb", "Pd", "Pd", "Pd", "Sc", "Sc", "Sc", "Sc", "Sc", "Sc", "Sc", "Sc", "Pd", "Pd", "Pd", "Pd", "Pd", "Pd", "Pd", "Pd", "Sc", "Sc", "Sc", "Sc", "Sc", "Sc", "Sc", "Sc", "Pd", "Pd", "Pd", "Pd", "Pd", "Pd", "Pd", "Pd", "Sc", "Sc", "Sc", "Sc", "Sc", "Sc", "Sc", "Sc"], "cartesian_positions_angstrom": [[-5.125, 7.449, -14.153], [0.702, 9.847, -14.138], [-0.919, 5.643, -14.15], [-3.435, 11.533, -14.116], [-4.339, 4.244, -13.961], [-2.191, 8.605, -14.044], [2.205, 6.405, -13.895], [0.049, 2.066, -13.759], [-2.396, 2.469, -12.289], [-6.185, 6.121, -12.178], [0.273, 7.878, -12.328], [-2.766, 6.234, -12.293], [-1.533, 11.02, -12.285], [0.384, 4.607, -12.076], [4.025, 8.282, -12.072], [-4.586, 9.336, -12.245], [-4.338, 4.231, -11.139], [0.062, 2.044, -10.879], [2.195, 6.47, -10.921], [-2.127, 8.698, -10.451], [2.034, 9.083, -10.098], [-6.44, 8.256, -10.032], [-6.786, 4.3, -10.052], [-1.914, 4.178, -10.042], [-4.068, 6.766, -9.932], [-3.842, 10.821, -9.916], [-0.528, 6.494, -9.943], [-4.383, 4.389, -8.606], [-0.107, 8.778, -8.563], [-4.276, 8.786, -8.497], [4.168, 8.754, -8.506], [0.199, 4.386, -8.431], [-4.399, 2.222, -6.989], [-4.339, 6.545, -6.957], [-4.375, 10.955, -6.938], [0.003, 2.179, -6.916], [0.0, 6.612, -6.954], [2.185, 6.555, -5.408], [-2.185, 2.185, -5.408], [-2.185, 6.555, -5.408], [-2.185, 10.925, -5.408], [-6.555, 6.555, -5.408], [2.185, 8.74, -3.863], [-2.185, 4.37, -3.863], [-2.185, 8.74, -3.863], [-6.555, 4.37, -3.863], [2.185, 4.37, -3.863], [-4.37, 8.74, -2.318], [0.0, 0.0, -2.318], [0.0, 4.37, -2.318], [0.0, 8.74, -2.318], [-4.37, 4.37, -2.318], [-4.37, 10.925, -0.772], [0.0, 2.185, -0.772], [0.0, 6.555, -0.772], [-4.37, 2.185, -0.772], [-4.37, 6.555, -0.772], [-2.185, 6.555, 0.772], [-2.185, 10.925, 0.772], [-6.555, 6.555, 0.772], [2.185, 6.555, 0.772], [-2.185, 2.185, 0.772], [-2.185, 8.74, 2.318], [-6.555, 4.37, 2.318], [2.185, 4.37, 2.318], [2.185, 8.74, 2.318], [-2.185, 4.37, 2.318], [0.0, 4.37, 3.863], [0.0, 8.74, 3.863], [-4.37, 4.37, 3.863], [-4.37, 8.74, 3.863], [-4.37, 13.11, 3.863], [0.0, 6.555, 5.408], [-4.37, 2.185, 5.408], [-4.37, 6.555, 5.408], [-4.37, 10.925, 5.408], [0.0, 2.185, 5.408], [-6.554, 6.582, 6.958], [2.195, 6.558, 6.929], [-2.186, 2.184, 6.931], [-2.197, 6.55, 6.93], [-2.189, 10.894, 6.957], [-6.552, 4.367, 8.438], [2.141, 8.745, 8.474], [-2.136, 4.361, 8.476], [-2.195, 8.682, 8.519], [2.199, 4.428, 8.516], [-4.348, 4.14, 9.977], [-0.02, 0.232, 9.974], [-4.368, 8.739, 10.078], [-0.027, 8.608, 10.095], [0.033, 4.504, 10.096], [2.171, 8.209, 11.437], [-2.154, 4.906, 11.437], [-4.294, 11.162, 11.512], [-4.439, 6.314, 11.518], [-0.422, 10.768, 11.586], [0.438, 2.341, 11.582], [0.01, 6.556, 11.984], [-2.178, 2.188, 12.399], [-6.54, 4.356, 12.39], [-4.364, 8.737, 12.624], [-0.343, 0.359, 13.548], [-4.005, 4.01, 13.558], [-2.4, 7.171, 13.754], [2.418, 5.941, 13.758], [-0.742, 4.122, 13.797], [0.764, 8.99, 13.792], [-2.581, 10.68, 13.757], [-6.161, 6.795, 13.755], [-2.16, 2.17, 15.386], [-6.536, 4.366, 15.261], [0.024, 6.556, 15.524], [-4.357, 8.751, 15.44], [-2.916, 5.309, 15.608], [2.982, 7.784, 15.613], [1.225, 3.66, 15.622], [-1.19, 9.468, 15.613], [-4.409, 3.187, 16.756], [1.049, 8.763, 17.099], [0.095, 1.187, 16.75], [-3.349, 10.983, 16.848], [-2.199, 7.573, 17.065], [-1.007, 4.34, 17.116], [2.254, 5.533, 17.097], [-5.339, 6.506, 16.831], [-3.243, 5.473, 18.557], [-2.18, 2.179, 18.55], [1.094, 3.287, 18.559], [-6.521, 4.384, 18.336], [-1.064, 9.846, 18.538], [0.031, 6.531, 18.775], [3.292, 7.646, 18.554], [-4.33, 8.75, 18.553], [-4.315, 3.356, 19.992], [1.201, 8.686, 20.33], [-0.012, 1.03, 19.99], [-3.181, 10.892, 20.034], [-2.099, 7.734, 20.243], [-1.159, 4.437, 20.358], [2.166, 5.377, 20.314], [-5.525, 6.613, 20.008]]}, "structure_relaxed_in_r2scan": {"lattice_angstrom": [[4.37, 8.74, 0.0], [-8.74, 4.37, 0.0], [0.034, 4.508, 35.589]], "species": ["Pd", "Pd", "Pd", "Pd", "Pd", "Pd", "Pd", "Pd", "Sc", "Sc", "Sc", "Sc", "Sc", "Sc", "Sc", "Sc", "Pd", "Pd", "Pd", "Sb", "Sb", "Sb", "Sb", "Sb", "Pd", "Pd", "Pd", "Al", "Al", "Al", "Al", "Al", "Sb", "Sb", "Sb", "Sb", "Sb", "Al", "Al", "Al", "Al", "Al", "Sb", "Sb", "Sb", "Sb", "Sb", "Al", "Al", "Al", "Al", "Al", "Sb", "Sb", "Sb", "Sb", "Sb", "Al", "Al", "Al", "Al", "Al", "Sb", "Sb", "Sb", "Sb", "Sb", "Al", "Al", "Al", "Al", "Al", "Sb", "Sb", "Sb", "Sb", "Sb", "Al", "Al", "Al", "Al", "Al", "Sb", "Sb", "Sb", "Sb", "Sb", "Al", "Al", "Al", "Al", "Al", "Pd", "Pd", "Sb", "Sb", "Sb", "Sb", "Sb", "Pd", "Pd", "Pd", "Sc", "Sc", "Sc", "Sc", "Sc", "Sc", "Sc", "Sc", "Pd", "Pd", "Pd", "Pd", "Pd", "Pd", "Pd", "Pd", "Sc", "Sc", "Sc", "Sc", "Sc", "Sc", "Sc", "Sc", "Pd", "Pd", "Pd", "Pd", "Pd", "Pd", "Pd", "Pd", "Sc", "Sc", "Sc", "Sc", "Sc", "Sc", "Sc", "Sc"], "cartesian_positions_angstrom": [[-5.147, 7.458, -14.147], [0.696, 9.844, -14.128], [-0.929, 5.627, -14.149], [-3.435, 11.55, -14.121], [-4.335, 4.236, -13.989], [-2.209, 8.602, -14.058], [2.204, 6.391, -13.904], [0.06, 2.063, -13.749], [-2.376, 2.445, -12.276], [-6.182, 6.133, -12.159], [0.266, 7.852, -12.357], [-2.773, 6.253, -12.301], [-1.518, 10.996, -12.31], [0.349, 4.571, -12.082], [4.061, 8.283, -12.07], [-4.57, 9.344, -12.281], [-4.353, 4.233, -11.186], [0.105, 1.996, -10.921], [2.196, 6.462, -10.953], [-2.111, 8.698, -10.412], [2.027, 9.058, -10.106], [-6.432, 8.271, -10.041], [-6.76, 4.248, -10.037], [-1.977, 4.208, -10.028], [-4.028, 6.723, -9.865], [-3.876, 10.796, -9.928], [-0.487, 6.477, -9.939], [-4.4, 4.398, -8.603], [-0.111, 8.772, -8.552], [-4.293, 8.788, -8.487], [4.167, 8.756, -8.517], [0.189, 4.398, -8.45], [-4.396, 2.225, -6.99], [-4.34, 6.554, -6.945], [-4.372, 10.963, -6.928], [0.001, 2.19, -6.933], [-0.002, 6.61, -6.942], [2.185, 6.555, -5.408], [-2.185, 2.185, -5.408], [-2.185, 6.555, -5.408], [-2.185, 10.925, -5.408], [-6.555, 6.555, -5.408], [2.185, 8.74, -3.863], [-2.185, 4.37, -3.863], [-2.185, 8.74, -3.863], [-6.555, 4.37, -3.863], [2.185, 4.37, -3.863], [-4.37, 8.74, -2.318], [0.0, 0.0, -2.318], [0.0, 4.37, -2.318], [0.0, 8.74, -2.318], [-4.37, 4.37, -2.318], [-4.37, 10.925, -0.772], [0.0, 2.185, -0.772], [0.0, 6.555, -0.772], [-4.37, 2.185, -0.772], [-4.37, 6.555, -0.772], [-2.185, 6.555, 0.772], [-2.185, 10.925, 0.772], [-6.555, 6.555, 0.772], [2.185, 6.555, 0.772], [-2.185, 2.185, 0.772], [-2.185, 8.74, 2.318], [-6.555, 4.37, 2.318], [2.185, 4.37, 2.318], [2.185, 8.74, 2.318], [-2.185, 4.37, 2.318], [0.0, 4.37, 3.863], [0.0, 8.74, 3.863], [-4.37, 4.37, 3.863], [-4.37, 8.74, 3.863], [-4.37, 13.11, 3.863], [0.0, 6.555, 5.408], [-4.37, 2.185, 5.408], [-4.37, 6.555, 5.408], [-4.37, 10.925, 5.408], [0.0, 2.185, 5.408], [-6.552, 6.579, 6.964], [2.196, 6.554, 6.941], [-2.185, 2.186, 6.943], [-2.196, 6.556, 6.942], [-2.188, 10.901, 6.965], [-6.552, 4.37, 8.465], [2.15, 8.743, 8.476], [-2.144, 4.368, 8.478], [-2.186, 8.693, 8.525], [2.193, 4.415, 8.524], [-4.344, 4.145, 10.006], [-0.02, 0.227, 10.006], [-4.366, 8.739, 10.079], [-0.012, 8.623, 10.103], [0.021, 4.489, 10.102], [2.178, 8.23, 11.44], [-2.161, 4.882, 11.445], [-4.306, 11.122, 11.505], [-4.419, 6.356, 11.51], [-0.428, 10.767, 11.609], [0.446, 2.346, 11.608], [0.01, 6.555, 11.948], [-2.176, 2.187, 12.42], [-6.54, 4.366, 12.456], [-4.362, 8.74, 12.662], [-0.335, 0.328, 13.554], [-4.012, 4.04, 13.562], [-2.374, 7.174, 13.758], [2.395, 5.936, 13.765], [-0.746, 4.128, 13.825], [0.772, 8.982, 13.818], [-2.566, 10.694, 13.756], [-6.166, 6.787, 13.755], [-2.165, 2.178, 15.392], [-6.539, 4.369, 15.269], [0.026, 6.555, 15.538], [-4.349, 8.752, 15.468], [-2.939, 5.318, 15.616], [2.999, 7.78, 15.615], [1.227, 3.667, 15.621], [-1.186, 9.463, 15.612], [-4.42, 3.174, 16.759], [1.052, 8.767, 17.093], [0.102, 1.204, 16.753], [-3.35, 10.983, 16.856], [-2.198, 7.561, 17.051], [-1.01, 4.341, 17.115], [2.256, 5.547, 17.083], [-5.334, 6.505, 16.836], [-3.252, 5.471, 18.549], [-2.167, 2.183, 18.539], [1.103, 3.296, 18.542], [-6.522, 4.38, 18.323], [-1.072, 9.846, 18.519], [0.041, 6.528, 18.762], [3.304, 7.657, 18.539], [-4.328, 8.746, 18.537], [-4.314, 3.355, 19.976], [1.216, 8.677, 20.299], [-0.006, 1.038, 19.972], [-3.178, 10.892, 20.035], [-2.089, 7.745, 20.222], [-1.177, 4.448, 20.348], [2.164, 5.366, 20.294], [-5.529, 6.611, 20.0]]}}], "notes_on_the_results": {"notes": ["in cells 1, 2 and 4 the two interfaces together are rich in the semiconductor's anions, as the search could choose among a face's endings and add atoms; a real contact with fewer to draw on could have another barrier", "in 1 of its 4 cells the two crystals have mixed, so the interface isn't abrupt: the barrier there is that of the mixed layer found, and not of the contact's own crystal and face, and the interface energy includes the heat of that reaction, as far as this thin cell and short search let it go", "the search could add or remove atoms at the chemical potentials given, as if from a reservoir, and the interface energy includes what that gained; had the two crystals been their only source, with pure elements left over, the same cells would give 0.66 J/m², or less if those elements reacted in turn"]}, "run_times": ["structure search with the learned potential PET-MAD, 5 runs (64 to 154 atoms): 369 to 739 s each on 16 vCPUs (AMD EPYC, Intel Xeon).", "r²SCAN relaxation in our DFT code, 4 runs (90 to 154 atoms): 86 to 231 s each on 16 vCPUs (AMD EPYC).", "r²SCAN single point in our DFT code (134 atoms): 936 s on 16 vCPUs (AMD EPYC).", "r²SCAN single point in our DFT code, 2 runs (142 to 154 atoms): 157 to 161 s each on 60 vCPUs (AMD EPYC, Intel Xeon).", "r²SCAN single point in our DFT code (90 atoms): 256 s on 16 vCPUs (Intel Xeon)."]}